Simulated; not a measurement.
{"formula": "HgZnTe2", "space_group": "I-42d", "property": "surface energy and band edges", "of": {"face": "(1 0 2)", "termination": "Te, with Hg2Zn2Te2 at 0.11 Å beneath it as cut"}, "method": {"name": "r²SCAN+rVV10 on a slab, with HSE06 for the band edges that are marked so", "program": "dft", "known_error": "In our tests on ten faces, ionisation energies were on average 0.4 eV off in HSE06 and 0.8 in r²SCAN, and up to 1.1 and 1.7 too low (MgO), and seven faces' affinities 0.3 and 0.4 eV off on average, and up to 0.9 and 1.2; the surface energy is untested."}, "notes": ["The cut breaks 3.6 Hg–Te (2.82 Å) and 3.6 Zn–Te (2.63 Å) bonds per nm², for the two new faces together.", "The slab is bare and stoichiometric. A learned potential (PET-OMat) chose its cut and starting positions, from which r²SCAN+rVV10 relaxed it, with its middle held. A reconstruction may have been missed.", "The remaining notes are on the crystal's structure and ground state.", "The ground state's two gaps alone don't show whether spin–orbit coupling has inverted the bands.", "Without spin–orbit coupling, a narrow gap in r²SCAN+rVV10 of a compound of Sb, Te, Hg or Tl can be too wide as well as too narrow.", "With spin–orbit coupling a gap in r²SCAN+rVV10 is usually too narrow, unless the bands are inverted, so it needn't be nearer the real one than the gap without."], "caution": "Some of these results are doubtful; see the notes after them.", "values": {"surface_energy_J_per_m2": 0.34, "ionisation_energy_eV": 5.21, "electron_affinity_eV": 4.62, "ionisation_energy_hse06_eV": 5.44, "electron_affinity_hse06_eV": 4.39, "gap_at_face_eV": 0.59, "tensile_surface_stress_averaged_over_directions_N_per_m": 0.3, "outer_atoms_move_out_from_slab_middle_A": {"Te": 0.23}}, "structure": {"cell": {"a": 6.312, "c": 12.513}, "sites": [["Hg", "4a", 0, 0, 0], ["Zn", "4b", 0, 0, 0.5], ["Te", "8d", 0.2757, 0.25, 0.125]], "relaxed_in": "r²SCAN+rVV10", "starting_structure": "a calculated one from the Open Quantum Materials Database", "slab": {"atoms": 64, "thickness_A": 17.8, "surface_cell": {"a": 6.31, "b": 17.77, "gamma": 90.0}}}, "ground_state": {"method": "r²SCAN+rVV10", "program": "dft", "energy_above_hull_meV_per_atom": 3, "magnetic_order": "none"}, "notes_on_the_results": {"notes": ["The values leave out spin–orbit coupling, which takes the crystal's gap from 0.59 to 0.34 eV, and can move both band edges. If it inverts the bands, the real face may have states that cross the gap."]}, "run_times": {"this_property": ["The learned potential PET-OMat, first guess at the structure, which DFT may not use (8 atoms): 6 s on 4 vCPUs (AMD EPYC).", "The learned potential PET-OMat, screening and relaxations of candidate slabs, 3 runs (at most 128 atoms): from 44 s (1 face) to 3.1 min (13 faces) on 16 vCPUs, summing to 5.4 min.", "r²SCAN+rVV10 relaxation in a fixed cell, 6 runs (cell with vacuum): from 25 s (16 atoms, 16 k-points, 4 steps) to 2.6 min (64 atoms, 8 k-points, 5 steps) on 16 vCPUs (AMD EPYC), summing to 7.1 min.", "r²SCAN+rVV10 single point, 12 runs: from 15 s (16 atoms, 25 k-points, cell with vacuum) to 1.9 min (64 atoms, 10 k-points, cell with vacuum) on 16 vCPUs (AMD EPYC), summing to 7.7 min.", "r²SCAN+rVV10 single point, 3 runs: from 15 s (8 atoms, 128 k-points) to 21 s (8 atoms, 150 k-points) on 4 vCPUs (AMD EPYC), summing to 56 s.", "r²SCAN+rVV10 single point with band energies, 3 runs (cell with vacuum): from 42 s (24 atoms, 25 k-points, bands at 20 k-points) to 3.1 min (64 atoms, 10 k-points, bands at 14 k-points) on 16 vCPUs (AMD EPYC), summing to 5.7 min.", "r²SCAN+rVV10 single point with band energies (8 atoms, 75 k-points, bands at 1 k-point): 7 s on 4 vCPUs (AMD EPYC).", "HSE06 single point (8 atoms, 75 k-points): 21 s on 16 vCPUs (AMD EPYC).", "HSE06 single point, 2 runs (9 k-points, cell with vacuum): 6.3 min (16 atoms) and 13 min (24 atoms) on 16 vCPUs (AMD EPYC).", "HSE06 single point (40 atoms, 3 k-points, cell with vacuum): 24 min on 32 vCPUs (AMD EPYC).", "Together these used 25 vCPU-hours.", "These runs were for 3 cuts of its faces together."]}}